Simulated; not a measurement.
{"formula": "Na2LiScF6", "space_group": "P2_1/c", "property": "spin–orbit splittings at the band edges", "method": {"name": "r²SCAN with spin–orbit coupling", "program": "dft", "known_error": "In our tests on 11 semiconductors with no atom heavier than tellurium, r²SCAN's split-off energies were typically 5% under the measured ones (in Carrier and Wei, arXiv:cond-mat/0403409), while its gaps are usually too narrow, and its spin splittings have had only one test against measurement (Sakano et al., arXiv:1205.3005)."}, "notes": ["The bands, and so the gap, were made self-consistent with spin–orbit coupling, with no atom moved.", "The crystal has an inversion, which with time reversal keeps every level twofold, so no band's spins are split.", "Coordinates of k are in the reciprocal axes of the conventional cell.", "The remaining notes are on the crystal's structure and ground state.", "The gap of a halide in r²SCAN is typically 25 to 35% too narrow, by our tests."], "values": {"r²SCAN_gap_without_the_coupling_eV": 7.89, "r²SCAN_gap_with_the_coupling_eV": 7.88, "valence_top_at": "near k = (0, 0.17, 0)", "conduction_bottom_at": "zone-boundary point k = (0.5, 0, 0)", "valence_spin_splitting_meV": 0, "valence_spin_splitting_coefficient_α_eV_Å": 0, "conduction_spin_splitting_meV": 0, "conduction_spin_splitting_coefficient_α_eV_Å": 0}, "structure": {"cell": {"a": 5.37, "b": 5.576, "c": 9.366, "beta": 123.9}, "sites": [["Na", "4e", 0.2262, 0.0591, 0.7468], ["Li", "2a", 0, 0, 0], ["Sc", "2d", 0.5, 0, 0.5], ["F", "4e", 0.145, 0.1998, 0.4457], ["F", "4e", 0.2441, 0.7046, 0.4398], ["F", "4e", 0.3635, 0.0411, 0.253]], "relaxed_in": "r²SCAN", "starting_structure": "a calculated one from the Alexandria database"}, "ground_state": {"method": "r²SCAN", "program": "dft", "energy_above_hull_meV_per_atom": 12, "magnetic_order": "none"}, "notes_on_the_results": {"notes": ["Without the coupling, neither edge is a threefold level that lies clear of the other bands, so no split-off energy is given."]}, "run_times": {"this_property": ["r²SCAN+SOC single point with band energies (20 atoms, 36 k-points, with a search for the band edges over many further k-points): 14 s on 16 vCPUs (Intel Xeon)."]}}